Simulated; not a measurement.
{"formula": "Li3N", "space_group": "P6/mmm", "property": "the cohesive energy, and the share of it that comes from correlation", "method": {"name": "AFQMC on cohesion, starting from the crystal as relaxed in r²SCAN", "program": "Our DFT code; VASP 6.6.1", "as_run": ["Our DFT code calculated the energy by auxiliary-field quantum Monte Carlo (AFQMC) for the structure that r²SCAN relaxed, in a supercell of 24 atoms at one k-point, with a basis made from PBEsol's orbitals. VASP carried it to the infinite crystal by the random-phase approximation (RPA) on Hartree–Fock orbitals."], "by_quantity": ["cohesive energy: AFQMC"], "in_general": "Auxiliary-field quantum Monte Carlo (AFQMC), without a constraint, in a supercell of up to 168 electrons, carried to the infinite crystal by Hartree–Fock and the random-phase approximation (RPA). It leaves out vibrations and spin–orbit coupling. Our DFT code does the random walk, with harder atomic datasets than a ground state's, at their own cutoff. VASP gives Hartree–Fock and the RPA. Our own scripts choose the supercells, extrapolate in the basis and the k-mesh, and add the parts.", "caveats": ["The error is judged from tests against measurements, the walk's noise and the supercell's shape."]}, "notes": ["Our DFT code calculated the energy by auxiliary-field quantum Monte Carlo (AFQMC) for the structure that r²SCAN relaxed, in a supercell of 24 atoms at one k-point, with a basis made from PBEsol's orbitals. VASP carried it to the infinite crystal by the random-phase approximation (RPA) on Hartree–Fock orbitals.", "The error is judged from tests against measurements, the walk's noise and the supercell's shape. Much of it cancels between two forms of one formula, whose corrections have differed by about 0.02 eV per atom in our runs. The walk had 156 orbitals, and was carried to a complete basis by walking with more for each electron in a cell of 4 atoms."], "caution": "Some of these results are doubtful; see the notes after them.", "structure": {"cell": {"a": 3.61, "c": 3.856}, "sites": [["Li", "1a", 0, 0, 0], ["Li", "2d", "1/3", "2/3", 0.5], ["N", "1b", 0, 0, 0.5]], "relaxed_in": "r²SCAN", "starting_structure": "a measured one from the Crystallography Open Database"}, "values": {"cohesive_energy_by_AFQMC_in_eV_per_atom": 2.88, "correction_by_AFQMC_to_the_cohesive_energy_in_eV_per_atom": 0.05, "share_of_the_cohesive_energy_that_comes_from_correlation_in_%": 48}, "notes_on_the_results": {"notes": ["Cohesive energy by AFQMC: 2.88 ± 0.06 eV per atom, from free atoms that are calculated in the same way, without zero-point motion.", "r²SCAN itself gives 2.83 eV per atom, so the correction by AFQMC is 0.05 ± 0.06.", "That correction is no more than its error, so it doesn't settle whether the two methods disagree.", "On the same structure, Hartree–Fock gives 1.49 eV per atom, and with the RPA's correlation on its orbitals it gives 2.55. The walk adds 0.33 to that, since the RPA overstates the free atoms' correlation more than the crystal's. So correlation gives 48 ± 1% of the cohesive energy."], "on_the_method": {"uncertainty_of_the_calculation": {"cohesive energy": "0.06 eV per atom"}}}, "run_times": {"this_calculation": ["Our DFT code, PBEsol ground state (4 atoms, 4×4×4 k-mesh): 1 s on 4 vCPUs (AMD EPYC).", "Our DFT code, free-projection AFQMC energy with its PBEsol orbitals, 4 runs (1 k-point): from 5 s (4 atoms, 8 correlated electrons, 26 orbitals, statistical error of 0.7 meV per atom) to 12 min (24 atoms, 48 correlated electrons, 156 orbitals, statistical error of 0.4 meV per atom) on 16 vCPUs, summing to 13 min."]}}